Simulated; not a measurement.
{"series": "CH3C(C)C(CH2)CH3* → CH3C(C)C(CH)CH3* + H*, on the clean faces of conductors", "what_changes": "the face", "about": "These values are gathered from the members' own records, and the series may have further members that aren't given here. A pair of members is compared in the methods that have both. The methods disagree on it if two put it in opposite orders, each by more than any stated margin, and it's otherwise too close to tell if one is within that margin. Signs are counted likewise. A percentage is null where the mean size is within the margin. Agreement between methods doesn't show that they're right.", "quantities": [{"quantity": "the reaction's energy, in eV", "methods_and_checks": ["Plane-wave PAW DFT. rev-vdW-DF2 made the structures and vibrations, from starts that learned potentials proposed, and r²SCAN+rVV10, optB88-vdW and RPBE are single points on those structures. optB88-vdW is close kin to rev-vdW-DF2, so their agreement shows little, and RPBE has no dispersion, so it binds large fragments too weakly. A star marks what is adsorbed. Each fragment is alone in its cell on a clean face, where a film that grows is crowded and rough. Energies are electronic, with no zero-point energy unless they say so. Against 9 binding energies of H, O and small molecules on Ru, Rh and Ir, derived from measurements, the mean absolute error was 0.33 eV (29% of the mean size) in rev-vdW-DF2, 0.49 (43%) in r²SCAN+rVV10, 0.33 (29%) in optB88-vdW and 0.29 (25%) in RPBE. In rev-vdW-DF2, all of them were too strong. RPBE's error is mostly that of NH₃ and two alkanes, which it binds too weakly or not at all. In rev-vdW-DF2, 7 differences between them of over 0.2 eV (0.61 on average) were 25% off, and 100% had the right sign. So rev-vdW-DF2 missed our pass mark (0.2 eV and 25%, with differences under 50% off and 85% right in sign). Trends between faces are barely tested. No measured case had a halogen, a precursor or a large ligand, or was on Mo or a compound."], "members": [{"member": "CsCl-type RuSi(110)", "rev-vdW-DF2": 0.3, "r²SCAN+rVV10": 0.19, "optB88-vdW": 0.49, "RPBE": 0.53}, {"member": "Ru(0001)", "rev-vdW-DF2": -0.56, "r²SCAN+rVV10": -0.62, "optB88-vdW": -0.47, "RPBE": -0.53}], "agreement": {"margin": 0.05, "all methods but RPBE": {"on_each_member's_sign": {"agree": 2, "disagree": 0}, "on_each_pair's_order": {"agree": 1, "disagree": 0}}, "all methods": {"on_each_member's_sign": {"agree": 2, "disagree": 0}, "on_each_pair's_order": {"agree": 1, "disagree": 0}}, "r²SCAN+rVV10 against rev-vdW-DF2": {"on_each_member's_sign": {"agree": 2, "disagree": 0}, "on_each_pair's_order": {"agree": 1, "disagree": 0}, "mean_difference": -0.085, "mean_absolute_difference_as_percent_of_the_mean_size": 19.8, "mean_absolute_difference_in_changes_between_members_as_percent_of_their_mean_size": 5.8}, "optB88-vdW against rev-vdW-DF2": {"on_each_member's_sign": {"agree": 2, "disagree": 0}, "on_each_pair's_order": {"agree": 1, "disagree": 0}, "mean_difference": 0.14, "mean_absolute_difference_as_percent_of_the_mean_size": 32.6, "mean_absolute_difference_in_changes_between_members_as_percent_of_their_mean_size": 11.6}, "RPBE against rev-vdW-DF2": {"on_each_member's_sign": {"agree": 2, "disagree": 0}, "on_each_pair's_order": {"agree": 1, "disagree": 0}, "mean_difference": 0.13, "mean_absolute_difference_as_percent_of_the_mean_size": 30.2, "mean_absolute_difference_in_changes_between_members_as_percent_of_their_mean_size": 23.3}}}, {"quantity": "the barrier, as the rise from the reactants to the highest of them, the top and the products, in eV", "methods_and_checks": ["Plane-wave PAW DFT. rev-vdW-DF2 made the structures and vibrations, from starts that learned potentials proposed, and r²SCAN+rVV10, optB88-vdW and RPBE are single points on those structures. optB88-vdW is close kin to rev-vdW-DF2, so their agreement shows little, and RPBE has no dispersion, so it binds large fragments too weakly. A star marks what is adsorbed. Each fragment is alone in its cell on a clean face, where a film that grows is crowded and rough. Energies are electronic, with no zero-point energy unless they say so. Against 15 barriers of small molecules on Ru, Rh, Ir and NiAl, derived from measurements (three are those of functionals that match molecular beams, one of them RPBE), the mean absolute error was 0.41 eV (46% of the mean size) in rev-vdW-DF2, 0.50 (55%) in r²SCAN+rVV10, 0.35 (39%) in optB88-vdW and 0.16 (18%) in RPBE. On average rev-vdW-DF2 put the 7 from the gas 0.56 eV (77%) too low, the 5 splittings on the surface 0.29 eV (31%) too low and the 3 recombinations 0.28 eV (22%) too high. In rev-vdW-DF2, 29 differences between them of over 0.2 eV (0.87 on average) were 58% off, and 86% had the right sign. So rev-vdW-DF2 missed our pass mark (0.2 eV and 25%, with differences under 50% off and 85% right in sign). RPBE met it. Trends between faces are barely tested. No measured case had a halogen, a precursor or a large ligand, or was on Mo or a silicide."], "members": [{"member": "CsCl-type RuSi(110)", "rev-vdW-DF2": 0.7, "r²SCAN+rVV10": 0.72, "optB88-vdW": 0.86, "RPBE": 0.74}, {"member": "Ru(0001)", "rev-vdW-DF2": 0.18, "r²SCAN+rVV10": 0.16, "optB88-vdW": 0.27, "RPBE": 0.21}], "agreement": {"margin": 0.05, "all methods but RPBE": {"on_each_member's_sign": {"agree": 2, "disagree": 0}, "on_each_pair's_order": {"agree": 1, "disagree": 0}}, "all methods": {"on_each_member's_sign": {"agree": 2, "disagree": 0}, "on_each_pair's_order": {"agree": 1, "disagree": 0}}, "r²SCAN+rVV10 against rev-vdW-DF2": {"on_each_member's_sign": {"agree": 2, "disagree": 0}, "on_each_pair's_order": {"agree": 1, "disagree": 0}, "mean_difference": 0.0, "mean_absolute_difference_as_percent_of_the_mean_size": 4.5, "mean_absolute_difference_in_changes_between_members_as_percent_of_their_mean_size": 7.7}, "optB88-vdW against rev-vdW-DF2": {"on_each_member's_sign": {"agree": 2, "disagree": 0}, "on_each_pair's_order": {"agree": 1, "disagree": 0}, "mean_difference": 0.125, "mean_absolute_difference_as_percent_of_the_mean_size": 28.4, "mean_absolute_difference_in_changes_between_members_as_percent_of_their_mean_size": 13.5}, "RPBE against rev-vdW-DF2": {"on_each_member's_sign": {"agree": 2, "disagree": 0}, "on_each_pair's_order": {"agree": 1, "disagree": 0}, "mean_difference": 0.035, "mean_absolute_difference_as_percent_of_the_mean_size": 8.0, "mean_absolute_difference_in_changes_between_members_as_percent_of_their_mean_size": 1.9}}}]}